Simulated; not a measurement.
{"formula": "TaV2Ga", "space_group": "P4/mmm", "property": "magnetic moments under pressure", "method": {"name": "r²SCAN, from cells of slightly less and more volume with the shape and atoms relaxed, at 0 K", "program": "dft", "known_error": "In our tests of r²SCAN on three strongly magnetic metals, the net moment's fall with pressure was within 12% of the measured one in two of them, but three times too small in YFe₂, and in 29 crystals whose d ln m/d ln V was 1 or more, another meta-GGA found no magnetic order in half, and typically differed by a factor of two in the rest."}, "notes": ["r²SCAN can give V, Cr or Mn moments that are too large, or that the real metal lacks, and may then make it far too soft. In one test, on ten metals in which a third or more of the atoms were of those elements and had at least 1 μB, three bulk moduli were 24 to 43% below the measured ones, and the rest within 18%.", "The values leave out spin–orbit coupling.", "The remaining notes are on the crystal's structure and ground state.", "r²SCAN can give a metal moments that are too large, or that the real one lacks, and can choose the wrong order.", "r²SCAN's large moments on V made several metals' volumes over 5% too large in our tests."], "values": {"log_moment_slope_with_log_volume": 2.18, "hydrostatic_bulk_modulus_GPa": 142}, "structure": {"cell": {"a": 4.271, "c": 3.327}, "sites": [["Ta", "1a", 0, 0, 0], ["V", "2e", 0, 0.5, 0.5], ["Ga", "1c", 0.5, 0.5, 0]], "relaxed_in": "r²SCAN", "starting_structure": "a calculated one from the Alexandria database"}, "ground_state": {"method": "r²SCAN", "program": "dft", "energy_above_hull_meV_per_atom": 42, "magnetic_order": "antiferromagnetic"}, "notes_on_the_results": {"notes": ["With 2% less and more volume (steps of 0.02 in ln V), and the shape and atoms relaxed, in the same magnetic order, the pressure changes by +2.97 and −2.73 GPa, which is a bulk modulus of 142 GPa. Each 1% of volume changes a by 0.33% and c by 0.34%.", "The integral of the spin density's size, which is 1.17 μB per atom, changes by −4.46% when squeezed and by +4.27% when stretched, so d ln m/d ln V is 2.18."]}, "run_times": {"this_property": ["r²SCAN relaxation in a fixed cell, 5 runs (8 atoms, 720 k-points, spin-polarised, 1 step): 9 to 20 s each on 16 vCPUs, summing to 67 s."]}}